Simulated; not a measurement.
{"formula": "Na3HfV2S6", "space_group": "C2/m", "property": "Bader charges", "method": {"name": "r²SCAN, with Bader's analysis of the density", "program": "our DFT code", "known_error": "In our tests on over 100 crystals, our DFT code's and VASP's mean charges of an element differed by 0.01 e in the median, and by about 0.3 e at most, in perchlorates, where our DFT code's match a calculation with all the electrons."}, "notes": ["A Bader charge is not an oxidation state: in a salt it's usually smaller, and in an alloy it also counts how the atoms share the space.", "Our own script averages the atoms' charges, and gives any maximum of the density on a bond between two like atoms of a non-metal or metalloid to those atoms.", "The values leave out spin–orbit coupling.", "The remaining notes are on the crystal's structure and ground state.", "r²SCAN can choose the wrong magnetic order, or give one to a crystal that really has none."], "caution": "The crystal's structure or ground state is in some doubt; see the notes after the results.", "structure": {"cell": {"a": 6.354, "b": 10.772, "c": 6.92, "beta": 107.6}, "sites": [["Na", "2a", 0, 0, 0], ["Na", "4g", 0, 0.3307, 0], ["Hf", "2d", 0, 0.5, 0.5], ["V", "4h", 0, 0.1575, 0.5], ["S", "4i", 0.2371, 0, 0.7185], ["S", "8j", 0.2363, 0.3299, 0.7101]], "relaxed_in": "r²SCAN", "starting_structure": "a calculated one from the Alexandria database"}, "values": {"mean_charges_e": {"Na": 0.86, "Hf": 2.26, "V": 1.47, "S": -1.3}, "mean_basin_volumes_Å3": {"Na": 8.8, "Hf": 12.1, "V": 10.5, "S": 27.7}}, "ground_state": {"method": "r²SCAN", "program": "our DFT code", "energy_above_hull_meV_per_atom": 0, "magnetic_order": "antiferromagnetic"}, "notes_on_the_results": {"notes": ["The remaining notes are on the crystal's structure and ground state.", "In its magnetic order, a distortion strains the crystal by up to 0.2% and shifts atoms by up to 0.01 Å, which is averaged out in the structure that is given.", "Without a U, the gap in r²SCAN of a compound with moments on an open d shell can be several times too narrow."]}, "run_times": {"this_property": ["Our DFT code, r²SCAN single point with Bader charges (24 atoms, 96 k-points, spin-polarised): 4.5 min on 16 vCPUs (Intel Xeon)."]}}